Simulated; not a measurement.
{"reaction": "[Ni(H₂O)₆]²⁺ + HPO₄²⁻ ⇌ [Ni(HPO₄)(H₂O)₅] + H₂O", "what": "Binding of HPO₄²⁻, to give Ni(II) with 1 × phosphate, at a net charge of 0", "ligand": {"name": "phosphate", "as_a_neutral_molecule": "H₃PO₄", "SMILES_without_its_movable_protons,_and_with_its_donors_numbered": "[O-:1]P([O-:2])([O-:3])=[O:4]"}, "about": "An equilibrium in water at 25 °C and infinite dilution, of the sort that decides what wet etches, cleans and polishes dissolve and keep in solution. A complex here has one central atom, and is given in its lowest form found, with whatever number of bound waters that has. Ions and ligands are crossed to fill series, so many of these species would really precipitate, polymerise or react further, or form too slowly to be seen, and none of that is considered.", "series": ["Binding of HPO₄²⁻, to give M(II) with 1 × phosphate, at a net charge of 0", "Binding of L, with a charge of −2, to give Ni(II) with 1 × L, at a net charge of 0", "Binding of HPO₄²⁻, to give Ni(II) with n × phosphate, at a net charge of +2 − 2n"], "method": {"solvent": "There are two models of the water, both inside a continuum. The fuller one gives each solute 12 explicit outer waters, beyond any that are bound to its centre. The other has no outer waters. The continuum has no hydrogen bonds, and hydrates small or highly charged ions too weakly, so without outer waters a reaction that neutralises charge is often too favourable by many powers of ten.", "structures": "The learned potential OrbMol-v2, with a cheap continuum and corrections from DFT, searched the number of bound waters, the donors, the protons' places, the shape and the conformation. The lowest forms were then relaxed in B3LYP-D4 by PySCF, in C-PCM water with SMD's radii, with def2-SVP on H to F, def2-TZVP on heavier atoms (less the main groups' f functions), and diffuse functions on N, chalcogens and halogens. They were ranked by their free energy in ωB97M-V, the main method, less 8 kJ/mol for each bound water, which is our estimate of its gain from outer waters. The lowest was given outer waters, as were any close second and any likely form with one or two more bound waters, which may last only among outer ones. The lowest of those was then taken, by that method and the potential's vibrations, or by DFT's own where those were in doubt. It's used in every method. The model with no outer waters uses the form from which that cluster was begun, which needn't be its own lowest. Except under its clusters, a species is described below as it is with no outer waters.", "outer_waters": "The learned potential searched about 250 arrangements of the outer waters on that form, and B3LYP-D4 relaxed the whole of the likeliest cluster in which the solute keeps its protons and ligands. Its vibrations are from one-sided differences of DFT's forces, less the potential's estimate of their anharmonic error. A solute X has the chemical potential of X(H₂O)₁₂, less that of (H₂O)₁₂ at a twelfth of the liquid's concentration. One minimum so stands for the liquid's many arrangements. Bound waters may come off as it relaxes, which leaves more than 12 outer ones, and those further ones are subtracted at water's own chemical potential. The solute's conformation isn't searched again among the waters, so it may keep an inner hydrogen bond that they would really open. A free ligand, or an ion with only water's ligands, usually has the mean of two or three independent searches. Any CCSD(T) value with outer waters is ωB97M-V's, plus what CCSD(T) changes in the reaction without them, in which each proton is for this counted as H₃O⁺ less H₂O. There is none if a species has another form among the waters.", "free_energies": "All methods share the terms for nuclear motion: a rigid rotor with B3LYP-D4's unscaled harmonic vibrations, from differences of its forces, with Grimme's free-rotor entropy for modes under about 100 cm⁻¹. Small imaginary wavenumbers, which waters' nearly free turns often give, count as real. The terms include the spin's multiplicity and the symmetry number, which for a complex and its clusters is that of its donors on the nearest ideal polyhedron, halved if it's chiral and its ligand isn't. A linear complex has the whole molecule's, if that is larger. Other forms, conformers and orbital degeneracy aren't counted. Solutes are at 1 mol/L, and water is the pure liquid.", "energies": "Final energies are single points by PySCF, in the def2-TZVPD basis with density fitting, in SMD's continuum of water at 25 °C, with SMD18's radii for Br and I and at least 2 Å for each metal. Elements past Kr have def2's scalar-relativistic core potentials, and there is no other relativity, no spin–orbit coupling and no counterpoise correction. The second continuum is C-PCM, with 1.2 times the van der Waals radii (1.32 Å for H, and at least 2.4 Å for metals) and no surface tensions. The values in a vacuum are on the same structures. There most ions with two or more negative charges don't bind their last electrons, which only the basis holds in. Open shells are unrestricted. Several fillings of the centre's open shell were tried where its levels lie close. ", "water": "With outer waters, a water molecule's chemical potential is the step from (H₂O)₁₂ to (H₂O)₁₃, by the means of about 16 searches of each. Without them, it's that of one molecule in the continuum, at 55.34 mol/L.", "properties": "Charges, spins and Wiberg's bond orders are of ωB97M-V's orbitals in SMD, in intrinsic atomic orbitals that are built on the free atoms' Hartree–Fock orbitals. The frontier levels are that calculation's too, where the lowest empty one is often a diffuse state, and the dipole is about the centre of mass.", "tests": "Of 464 species that were searched again with twice the starts, 13 came out over 14 kJ/mol lower with outer waters, which is 2.5 powers of ten in a constant, and 13 as much higher. The largest fall was 25 kJ/mol. Of 925 searches of outer waters on ions that had several, 1 ended over 25 kJ/mol above their middle one, or the lower of two. Such a stray is left out, but wouldn't be noticed in a complex with a ligand, which nearly always has only one. In 189 reactions with no outer waters, ωB97M-V/def2-QZVPPD was 2.9 kJ/mol from the main method on average (4.2% of their free energies' mean size). In 189 reactions with no outer waters, ωB97M-V by Psi4 was 0.9 kJ/mol from the main method on average (1.3% of their free energies' mean size).", "runs": "The runs below include those on rival forms, whose warnings needn't apply to the forms that are used."}, "results": [{"model": "with 12 outer waters", "equation": "[Ni(H₂O)₆]²⁺ + HPO₄²⁻ ⇌ [Ni(HPO₄)(H₂O)₅] + H₂O", "known_error": "Against 553 binding constants that were measured, or follow from measured constants, ωB97M-V's values with 12 outer waters were 2.5 powers of ten off on average (50% of their mean size), with a mean error of +1.8. The other methods' average misses were: PBE0-D3(BJ) 3.3, r²SCAN-D4 2.9, CCSD(T) 2.5 (on 131). Between like-charged cases that differ only in the ion or the ligand, the 2741 changes were off by 67% of their measured mean size, and 92% of the 1754 of a power of ten or more had the right sign. Within one oxidation state, the 2708 changes were off by 67% of their measured mean size, and 92% of the 1736 of a power of ten or more had the right sign. The check of ωB97M-V, whose marks were 2 powers of ten, 50% and 85%, was missed. For the 270 with a ligand that we class, like this one, as binding by one donor, the mean error was +0.3, with a standard deviation of 1.9. For the 77 with this case's charges, the mean error was +2.1, with a standard deviation of 2.1. For the 43 with this ion, the mean error was +3.4, with a standard deviation of 2.5. For the 30 with this ligand, the mean error was −0.5, with a standard deviation of 2.0.", "scatter": "Independent searches of one solute's outer waters scatter by about 6 kJ/mol, which here is a standard deviation of about 1.3 in the value.", "log₁₀ K of binding": {"ωB97M-V": 4.9, "PBE0-D3(BJ)": 6.2, "r²SCAN-D4": 5.4}, "agreement": "The 3 methods agree in sign, and span 1.3, or 27% of ωB97M-V's value. They share the structures and the model of the water, whose errors aren't in that spread."}, {"model": "with no outer waters", "equation": "[Ni(H₂O)₆]²⁺ + HPO₄²⁻ ⇌ [Ni(HPO₄)(H₂O)₅] + H₂O", "known_error": "Against 553 binding constants that were measured, or follow from measured constants, ωB97M-V's values with no outer waters were 9.3 powers of ten off on average (185% of their mean size), with a mean error of +9.3. The other methods' average misses were: PBE0-D3(BJ) 10.0, r²SCAN-D4 10.1, LC-ωPBE-D3(BJ) 10.4, CCSD(T) 9.1 (on 188). Between like-charged cases that differ only in the ion or the ligand, the 2741 changes were off by 121% of their measured mean size, and 93% of the 1754 of a power of ten or more had the right sign. Within one oxidation state, the 2708 changes were off by 120% of their measured mean size, and 93% of the 1736 of a power of ten or more had the right sign. The check of ωB97M-V, whose marks were 2 powers of ten, 50% and 85%, was missed. For the 270 with a ligand that we class, like this one, as binding by one donor, the mean error was +6.9, with a standard deviation of 5.1. For the 77 with this case's charges, the mean error was +10.2, with a standard deviation of 3.4. For the 43 with this ion, the mean error was +9.3, with a standard deviation of 5.4. For the 30 with this ligand, the mean error was +6.5, with a standard deviation of 3.8.", "log₁₀ K of binding": {"ωB97M-V": 14.0, "PBE0-D3(BJ)": 15.1, "r²SCAN-D4": 15.6, "LC-ωPBE-D3(BJ)": 14.4}, "agreement": "The 4 methods agree in sign, and span 1.6, or 11% of ωB97M-V's value. They share the structures and the model of the water, whose errors aren't in that spread.", "in_another_continuum": {"ωB97M-V in C-PCM": 22.8}}], "free_energy's_parts_kJ_per_mol": {"ωB97M-V energy in a vacuum": -1720.9, "ωB97M-V SMD solvation": 1619.2, "B3LYP-D4 nuclear motion, with spin and symmetry": 21.7, "total with no outer waters": -80.0, "ωB97M-V change to the model with outer waters": 52.1, "total with 12 outer waters": -28.0}, "species": [{"species": "[Ni(H₂O)₆]²⁺", "spin": "triplet", "spins_tried": ["triplet"], "ωB97M-V_⟨S²⟩": 2.003, "coordination_number": 6, "shape": "octahedral", "bonds_to_the_centre": [{"donor": "H₂O", "B3LYP-D4_lengths_Å": [2.083, 2.084, 2.085, 2.086, 2.086, 2.088], "ωB97M-V_bond_orders": [0.17, 0.17, 0.17, 0.17, 0.17, 0.16]}], "ωB97M-V_charges_e": {"Ni": 1.42, "H₂O, on average": 0.1}, "ωB97M-V_spin_on_the_centre": 1.78, "most_positive_proton": {"on": "O", "ωB97M-V_charge_e": 0.436, "B3LYP-D4_bond_length_Å": 0.972}, "ωB97M-V_levels_eV": {"highest filled": -11.33, "lowest empty": 0.349}, "ωB97M-V_dipole_D": 3.65, "ωB97M-V_SMD_solvation_energy_kJ_per_mol": -916.6, "B3LYP-D4_zero_point_energy_kJ_per_mol": 390.5, "B3LYP-D4_symmetric_stretch_of_the_bonds_to_the_centre_cm⁻¹": 361, "symmetry_number": 24, "searched": {"relaxations by the learned potential": 264, "constitutions ranked by DFT": 7, "forms that DFT began to relax": 5}, "its_clusters_with_outer_waters": [{"hydrogen_bonds_given_to_the_outer_waters": 12, "hydrogen_bonds_taken_from_them": 6, "ωB97M-V_charge_on_them_e": 0.51, "B3LYP-D4_bonds_to_the_centre_Å": {"H₂O": [2.1, 2.103, 2.104, 2.112, 2.113, 2.114]}, "ωB97M-V_chemical_potential_less_that_with_no_outer_waters_kJ_per_mol": -19.2}, {"hydrogen_bonds_given_to_the_outer_waters": 12, "hydrogen_bonds_taken_from_them": 5, "ωB97M-V_charge_on_them_e": 0.55, "B3LYP-D4_bonds_to_the_centre_Å": {"H₂O": [2.098, 2.099, 2.101, 2.102, 2.119, 2.124]}, "ωB97M-V_chemical_potential_less_that_with_no_outer_waters_kJ_per_mol": -19.9}, {"hydrogen_bonds_given_to_the_outer_waters": 12, "hydrogen_bonds_taken_from_them": 5, "ωB97M-V_charge_on_them_e": 0.56, "B3LYP-D4_bonds_to_the_centre_Å": {"H₂O": [2.079, 2.094, 2.108, 2.108, 2.121, 2.14]}, "ωB97M-V_chemical_potential_less_that_with_no_outer_waters_kJ_per_mol": -19.3}]}, {"species": "HPO₄²⁻", "spin": "singlet", "the_ligands'_movable_protons_are_on": {"phosphoryl O": 1}, "most_positive_proton": {"on": "O", "ωB97M-V_charge_e": 0.405, "B3LYP-D4_bond_length_Å": 0.97}, "ωB97M-V_most_negative_donor's_charge_e": -1.22, "ωB97M-V_levels_eV": {"highest filled": -8.876, "lowest empty": 1.12}, "ωB97M-V_dipole_D": 5.08, "ωB97M-V_SMD_solvation_energy_kJ_per_mol": -1017.7, "B3LYP-D4_zero_point_energy_kJ_per_mol": 65.9, "symmetry_number": 1, "searched": {"relaxations by the learned potential": 176, "constitutions ranked by DFT": 1, "forms that DFT began to relax": 3}, "its_clusters_with_outer_waters": [{"hydrogen_bonds_given_to_the_outer_waters": 1, "hydrogen_bonds_taken_from_them": 10, "ωB97M-V_charge_on_them_e": -0.66, "ωB97M-V_chemical_potential_less_that_with_no_outer_waters_kJ_per_mol": -61.8}, {"hydrogen_bonds_given_to_the_outer_waters": 1, "hydrogen_bonds_taken_from_them": 8, "ωB97M-V_charge_on_them_e": -0.56, "ωB97M-V_chemical_potential_less_that_with_no_outer_waters_kJ_per_mol": -60.8}, {"hydrogen_bonds_given_to_the_outer_waters": 1, "hydrogen_bonds_taken_from_them": 10, "ωB97M-V_charge_on_them_e": -0.68, "ωB97M-V_chemical_potential_less_that_with_no_outer_waters_kJ_per_mol": -68.3}]}, {"species": "[Ni(HPO₄)(H₂O)₅]", "spin": "triplet", "spins_tried": ["triplet"], "ωB97M-V_⟨S²⟩": 2.003, "coordination_number": 6, "shape": "octahedral", "opposite_each_other": ["H₂O and H₂O", "H₂O and H₂O", "H₂O and phosphoryl O of HPO₄"], "bonds_to_the_centre": [{"donor": "phosphoryl O of HPO₄", "B3LYP-D4_lengths_Å": [2.031], "ωB97M-V_bond_orders": [0.21]}, {"donor": "H₂O", "B3LYP-D4_lengths_Å": [2.1, 2.104, 2.104, 2.114, 2.116], "ωB97M-V_bond_orders": [0.17, 0.17, 0.15, 0.15, 0.15]}], "ωB97M-V_charges_e": {"Ni": 1.39, "HPO₄": -1.65, "H₂O, on average": 0.05}, "ωB97M-V_spin_on_the_centre": 1.78, "the_ligands'_movable_protons_are_on": {"phosphoryl O": 1}, "most_positive_proton": {"on": "O", "ωB97M-V_charge_e": 0.434, "B3LYP-D4_bond_length_Å": 0.971}, "ωB97M-V_levels_eV": {"highest filled": -9.566, "lowest empty": 0.557}, "ωB97M-V_dipole_D": 21.46, "ωB97M-V_SMD_solvation_energy_kJ_per_mol": -284.3, "B3LYP-D4_zero_point_energy_kJ_per_mol": 397.7, "symmetry_number": 4, "searched": {"relaxations by the learned potential": 660, "constitutions ranked by DFT": 86, "forms that DFT began to relax": 8}, "other_forms": [{"form": "[Ni(HPO₄)(H₂O)₄]", "spin": "triplet", "shape": "octahedral", "donors": {"phosphoryl O of HPO₄": 2, "H₂O": 4}, "the_ligands'_movable_protons_are_on": {"phosphoryl O": 1}, "free_energy_above_it_with_no_outer_waters_kJ_per_mol": {"ωB97M-V": 12.8, "PBE0-D3(BJ)": 18.1, "r²SCAN-D4": 17.9, "LC-ωPBE-D3(BJ)": 12.4}}], "B3LYP-D4_harmonic_wavenumbers_cm⁻¹": "64i 29 51 65 88 100 124 129 137 142 155 173 178 206 219 258 261 264 306 327 332 345 395 397 412 434 457 462 476 486 523 536 565 572 593 612 631 789 958 983 994 1017 1032 1098 1580 1587 1588 1602 1603 3017 3069 3746 3747 3748 3767 3800 3800 3819 3821 3822", "B3LYP-D4_atoms_Å": "Ni 0.000 0.000 0.000; O 1.614 -1.113 0.529; P 2.487 -0.635 1.709; O 3.147 0.701 1.384; O 3.654 -1.753 1.905; O 1.715 -0.658 3.018; O 1.121 1.775 0.074; O 0.501 -0.204 -2.045; O -1.684 1.136 -0.548; O -1.157 -1.762 -0.158; O -0.610 0.140 2.009; H 4.277 -1.782 1.160; H 1.962 1.520 0.566; H 0.699 2.462 0.612; H 1.250 -0.816 -2.142; H 0.814 0.632 -2.429; H -1.683 1.411 -1.480; H -2.520 0.656 -0.428; H -0.641 -2.519 0.164; H -1.386 -1.985 -1.075; H -0.801 1.052 2.280; H 0.193 -0.140 2.544", "its_clusters_with_outer_waters": [{"hydrogen_bonds_given_to_the_outer_waters": 9, "hydrogen_bonds_taken_from_them": 9, "ωB97M-V_charge_on_them_e": 0.04, "B3LYP-D4_bonds_to_the_centre_Å": {"phosphoryl O of HPO₄": [2.09], "H₂O": [2.103, 2.107, 2.117, 2.118, 2.122]}, "ωB97M-V_chemical_potential_less_that_with_no_outer_waters_kJ_per_mol": -40.0}], "the_first_cluster's_B3LYP-D4_atoms_Å": "Ni 0.000 0.000 0.000; O 1.672 -1.138 0.528; P 2.554 -0.762 1.742; O 3.075 0.671 1.598; O 3.787 -1.777 1.754; O 1.798 -0.986 3.046; O 1.070 1.808 0.267; O 0.603 -0.038 -2.034; O -1.686 1.163 -0.476; O -1.159 -1.739 -0.265; O -0.598 0.045 2.030; H 4.356 -1.721 0.926; H 1.887 1.514 0.758; H 0.575 2.352 0.923; H 1.131 -0.859 -2.178; H 1.222 0.711 -2.220; H -1.829 1.117 -1.452; H -2.470 0.702 -0.094; H -0.781 -2.458 0.307; H -1.079 -2.110 -1.182; H -0.607 0.986 2.320; H 0.135 -0.363 2.550; O 2.331 2.431 3.596; H 2.237 1.816 4.358; H 2.658 1.839 2.876; O -1.748 0.736 -3.202; H -2.350 0.006 -3.412; H -0.889 0.307 -2.985; O 0.440 -3.178 3.818; H 0.957 -2.363 3.580; H -0.382 -2.846 4.210; O 5.266 -1.502 -0.439; H 4.965 -2.059 -1.173; H 5.015 -0.574 -0.688; O 2.287 2.089 -2.135; H 2.192 2.851 -2.726; H 1.832 2.327 -1.295; O 0.326 -3.538 1.066; H 0.964 -2.813 0.884; H 0.251 -3.532 2.048; O -0.135 2.715 2.542; H -0.627 3.489 2.852; H 0.733 2.706 3.031; O 2.100 0.300 5.386; H 1.243 0.238 5.833; H 1.992 -0.221 4.546; O -3.550 -0.616 0.527; H -4.290 -0.825 -0.063; H -2.817 -1.210 0.244; O 4.537 1.100 -0.675; H 3.874 1.432 -1.315; H 4.026 1.004 0.168; O 1.982 -2.389 -1.832; H 2.878 -2.488 -2.184; H 2.070 -2.031 -0.913; O -0.635 -2.996 -2.620; H 0.332 -2.911 -2.471; H -0.806 -2.494 -3.432"}], "run_times": ["a search by a learned potential (OrbMol-v2, with a cheap continuum), with single points by B3LYP-D4 in C-PCM water in PySCF, 3 runs (3 to 19 atoms): 18 to 114 s each on 8 vCPUs (AMD EPYC, Intel Xeon).", "relaxation of the likeliest forms by B3LYP-D4 in C-PCM water, in PySCF (19 atoms): 481 s on 8 vCPUs (AMD EPYC).", "a search by a learned potential (OrbMol-v2, with a cheap continuum), with single points and forces by B3LYP-D4 in C-PCM water in PySCF (19 atoms): 189 s on 8 vCPUs (AMD EPYC).", "relaxation of the likeliest forms by B3LYP-D4 in C-PCM water, in PySCF, 2 runs (3 to 6 atoms): 17 to 89 s each on 4 vCPUs (AMD EPYC, Intel Xeon).", "vibrations by B3LYP-D4 in C-PCM water, in PySCF, 2 runs (3 to 6 atoms): 5 to 32 s each on 4 vCPUs (AMD EPYC).", "def2-TZVPD single points in PySCF, in four functionals in SMD water, and in ωB97M-V also in C-PCM and a vacuum, 10 runs (3 to 22 atoms): 11 to 1,300 s each on 4 vCPUs (AMD EPYC, Intel Xeon).", "vibrations by B3LYP-D4 in C-PCM water, in PySCF, 3 runs (19 to 22 atoms): 258 to 1,011 s each on 16 vCPUs (AMD EPYC).", "a search of outer waters by a learned potential (OrbMol-v2, with a cheap continuum), 7 runs (42 to 58 atoms): 477 to 1,250 s each on 32 vCPUs (AMD EPYC, Intel Xeon).", "relaxation with outer waters by B3LYP-D4 in C-PCM water, in PySCF, 6 runs (42 to 55 atoms): 444 to 1,260 s each on 16 vCPUs (AMD EPYC, Intel Xeon).", "vibrations with outer waters by B3LYP-D4 in C-PCM water, in PySCF, 16 runs (42 to 58 atoms): 1,220 to 3,076 s each on 32 vCPUs (AMD EPYC, Intel Xeon).", "def2-TZVPD single points in PySCF, in three functionals in SMD water, 6 runs (42 to 55 atoms): 458 to 1,486 s each on 16 vCPUs (AMD EPYC, Intel Xeon).", "a search by a learned potential (OrbMol-v2, with a cheap continuum), with single points by B3LYP-D4 in C-PCM water in PySCF (22 atoms): 404 s on 16 vCPUs (AMD EPYC).", "relaxation of the likeliest forms by B3LYP-D4 in C-PCM water, in PySCF, 2 runs (22 atoms): 316 to 1,155 s each on 16 vCPUs (AMD EPYC, Intel Xeon).", "a search by a learned potential (OrbMol-v2, with a cheap continuum), with single points and forces by B3LYP-D4 in C-PCM water in PySCF, 2 runs (22 atoms): 923 to 1,031 s each on 16 vCPUs (AMD EPYC).", "relaxation with outer waters by B3LYP-D4 in C-PCM water, in PySCF (58 atoms): 2,182 s on 32 vCPUs (AMD EPYC).", "def2-TZVPD single points in PySCF, in three functionals in SMD water (58 atoms): 1,286 s on 32 vCPUs (AMD EPYC)."]}